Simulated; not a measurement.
{"formula": "MgAg", "space_group": "Pm-3m", "property": "relaxed structure and formation energy", "method": {"name": "r²SCAN", "program": "dft", "known_error": "On alloys and other crystals with few anions or none in our tests, it missed measured formation enthalpies by 0.05 eV per atom and volumes by 1.5% on average. Its competing phases and elements may have used any of our builds. Put on one zero, their energies agreed within 0.13 meV per atom in nine of ten, but about one magnetic run in fifty ended in another state."}, "notes": ["A learned potential took the relaxation's first steps, and DFT finished it. No distortion of lower symmetry was looked for, except any that an order of spins or orbitals brings, so the crystal may be unstable against one.", "The hull is built from a list of measured and predicted phases of these elements, in the same method. Most of those were relaxed by a learned potential and then loosely by DFT, which in a few left the potential's cell as it was.", "In our tests the cohesive energies of 22 transition metals missed by 0.4 eV per atom on average, and a compound carries its elements' errors in proportion.", "The states at the Fermi level are averaged over about 0.1 eV.", "The formation energy is relative to hcp Mg and fcc Ag."], "values": {"formation_energy_eV_per_atom": -0.211, "energy_above_hull_meV_per_atom": 0, "cohesive_energy_eV_per_atom": 2.5, "band_gap_eV": 0.0, "states_at_fermi_level_per_eV_per_atom": 0.27, "unenhanced_sommerfeld_coefficient_mJ_per_K2_per_mol_of_atoms": 0.64, "density_g_per_cm3": 6.09, "volume_Å3_per_atom": 18.03, "magnetic_order": "none", "dimensions_of_bonding": 3, "is_polar": false, "nearest_neighbours_Å": {"Mg–Ag": 2.86}, "neighbours": {"Mg": "8 Ag at 2.86 Å and 6 Mg at 3.30 Å", "Ag": "8 Mg at 2.86 Å and 6 Ag at 3.30 Å"}, "lowest_mixture_of_other_formulas": [{"formula": "Mg3Ag4", "space_group": "I4/mmm", "share_of_atoms": 0.5, "formation_energy_eV_per_atom": -0.179, "structure_is_from": "Alexandria"}, {"formula": "Mg4Ag3", "space_group": "I4/mmm", "share_of_atoms": 0.5, "formation_energy_eV_per_atom": -0.186, "structure_is_from": "Alexandria"}], "energy_above_that_mixture_meV_per_atom": -29}, "measured": ["Measured at an unlisted temperature: a = 3.311 Å (Matsuo et al., Scripta Metallurgica, 1978; COD 1509456). The relaxed volume is 0.6% smaller.", "The measured enthalpy of formation is −0.191 eV per atom, at 273 K, by solution calorimetry, taken here to be of the form with space group Pm-3m (quoted by Jena and Bever, 1968).", "The measured bulk modulus is 66.2 GPa, at 250 K, by ultrasonic pulse-echo, on a single crystal (Chang et al., Journal of Applied Physics, 1967).", "The measured melting point is 1093 K (quoted by Hagel and Westbrook, 1962).", "The measured elastic constants are C₁₁ = 83.8 GPa, C₁₂ = 56.4 GPa and C₄₄ = 47.5 GPa, at 300 K, by ultrasonic pulse-echo, on a single crystal (Chang et al., Journal of Applied Physics, 1967).", "A measured enthalpy of formation is usually for about 298 K, and from the elements in their standard states. It includes zero-point motion and the heat that the compound and its elements take up from 0 K, which a calculated formation energy leaves out.", "Measured: band gap 0 eV (metallic, no gap).", "Measured: density 6.089 g/cm³ (beta', single crystal, 150 K).", "Measured: density 6.07 g/cm³ (beta', single crystal, 200 K).", "Measured: density 6.042 g/cm³ (single crystal, 298 K).", "Measured: formation enthalpy -36.9 kJ/mol (at 273 K, by solution calorimetry).", "Measured: formation enthalpy -36.9 kJ/mol, or -0.191 eV per atom (at 273 K, by solution calorimetry).", "Measured: volume 18.16 Å³/atom (diffraction).", "Measured: volume 16.85 Å³/atom (diffraction)."], "structure": {"cell": {"a": 3.304}, "sites": [["Mg", "1a", 0, 0, 0], ["Ag", "1b", 0.5, 0.5, 0.5]], "relaxed_in": "r²SCAN", "before_relaxation": {"source": "a calculated one from the Open Quantum Materials Database", "space_group": "Pmma", "cell": {"a": 4.725, "b": 3.247, "c": 4.754}, "sites": [["Mg", "2e", 0.25, 0, 0.2317], ["Ag", "2f", 0.25, 0.5, 0.7265]]}}, "notes_on_the_results": {"notes": ["The crystal's relaxation began in space group Pmma with 4 atoms in the primitive cell, and ended within 0.03 Å of the higher symmetry of space group Pm-3m.", "Another structure of this formula, one built by analogy with a form of BaAg, in space group P4/mmm, lies 2 meV per atom above the crystal, which counts as a tie, and has nearly the same volume.", "The relaxed crystal is itself among the listed phases, one from the Materials Project, and the Materials Project or the COD lists a sample in its space group.", "No lower state came from starting with parallel spins."]}, "run_times": {"relaxation_and_ground_state": ["The learned potential PET-MAD, first guess at the structure, which DFT may not use (4 atoms): 14 s on 4 vCPUs (AMD EPYC).", "r²SCAN single point, 8 runs: from 4 s (2 atoms, 256 k-points, spin-polarised) to 8 s (4 atoms, 432 k-points, spin-polarised, light settings) on 4 vCPUs (AMD EPYC), summing to 51 s.", "r²SCAN relaxation, 4 runs: from 7 s (2 atoms, 2,916 k-points, 2 steps) to 12 s (2 atoms, 5,488 k-points, 5 steps) on 4 vCPUs (AMD EPYC), summing to 40 s.", "r²SCAN relaxation (4 atoms, 2,800 k-points, 6 steps): 11 s on 16 vCPUs (AMD EPYC).", "r²SCAN single point with band energies (2 atoms, 1,372 k-points, bands at 204 k-points): 6 s on 4 vCPUs (AMD EPYC).", "Together these used 10 vCPU-minutes."]}}